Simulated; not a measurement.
{"formula": "Sr2TiPd4Sb3", "space_group": "P-4m2", "property": "electric field gradients and quadrupole couplings", "method": {"name": "r²SCAN", "program": "our DFT code", "known_error": "In our tests on 74 crystals, none a known magnet or with a U, 83 quadrupole couplings lay typically 10% from the measured ones, but small ones can be far off, and in four salts with nearly degenerate d orbitals Fe's Mössbauer splittings were mostly 1.6 to 3 times too large."}, "notes": ["The gradients are for atoms at rest. Vzz is the tensor's principal value of largest size. A coupling is the size of eQVzz/h, for the isotope's tabulated quadrupole moment Q (Stone, IAEA, INDC(NDS)-0833, 2021). A site's number counts its element's sites in the structure's order.", "Spin–orbit coupling is left out, which can move the gradients at and beside Sb. In our tests it moved some heavy elements' by next to nothing, and Bi's in Bi₂Se₃ by over half.", "The gradients are those of the magnetic state, whose order, uneven filling of the orbitals or slight distortion can give a site a gradient or an asymmetry that the structure's symmetry forbids. Where it makes a site's atoms differ, the largest is given. An NQR line leaves out the hyperfine field of that order, which would split it.", "The remaining notes are on the crystal's structure and ground state.", "r²SCAN can give a metal moments that are too large, or that the real one lacks, and can choose the wrong order."], "caution": "Some of these results are doubtful; see the notes after them.", "structure": {"cell": {"a": 4.503, "c": 11.102}, "sites": [["Sr", "2g", 0, 0.5, 0.2602], ["Ti", "1a", 0, 0, 0], ["Pd", "1c", 0.5, 0.5, 0.5], ["Pd", "1d", 0, 0, 0.5], ["Pd", "2g", 0, 0.5, 0.8727], ["Sb", "1b", 0.5, 0.5, 0], ["Sb", "2g", 0, 0.5, 0.6327]], "relaxed_in": "r²SCAN", "starting_structure": "a calculated one from the Alexandria database"}, "values": {"sites": {"Sr": {"Vzz_1e21_V_per_m2": -1.77, "asymmetry": 0.51, "isotope": "87Sr", "quadrupole_coupling_size_MHz": 13.1, "highest_NQR_line_MHz": 2.13}, "Ti": {"Vzz_1e21_V_per_m2": 0.06, "asymmetry": 0.0, "isotope": "49Ti", "quadrupole_coupling_size_MHz": 0.353, "highest_NQR_line_MHz": 0.076}, "Pd1": {"Vzz_1e21_V_per_m2": 1.42, "asymmetry": 0.0, "isotope": "105Pd", "quadrupole_coupling_size_MHz": 22.7, "highest_NQR_line_MHz": 6.8}, "Pd2": {"Vzz_1e21_V_per_m2": 1.72, "asymmetry": 0.0, "isotope": "105Pd", "quadrupole_coupling_size_MHz": 27.5, "highest_NQR_line_MHz": 8.26}, "Pd3": {"Vzz_1e21_V_per_m2": 11.5, "asymmetry": 0.24, "isotope": "105Pd", "quadrupole_coupling_size_MHz": 183, "highest_NQR_line_MHz": 54.2}, "Sb1": {"Vzz_1e21_V_per_m2": 3.24, "asymmetry": 0.0, "Vzz_axis": "along c", "isotope": "121Sb", "quadrupole_coupling_size_MHz": 42.5, "highest_NQR_line_MHz": 12.8}, "Sb2": {"Vzz_1e21_V_per_m2": 2.3, "asymmetry": 0.97, "isotope": "121Sb", "quadrupole_coupling_size_MHz": 30.2, "highest_NQR_line_MHz": 8.02}}}, "ground_state": {"method": "r²SCAN", "program": "our DFT code", "energy_above_hull_meV_per_atom": 72, "magnetic_order": "ferromagnetic"}, "notes_on_the_results": {"notes": ["By Löwdin's projections, Sb1's p orbital along the axis of Vzz holds 1.22 electrons, and the two across it 1.28 each on average; Sb2's p orbital along the axis of Vzz holds 1.17 electrons, and the two across it 1.21 each on average. These counts move charge from anions to cations, so they compare only between sites with like neighbours, and to about 0.03 electron. In our tests an imbalance of under 0.2 electron followed the gradient poorly.", "The gradient at Pd1, Pd2 and Pd3 is what is left of large parts that cancel. In our repeats of gradients over 0.3 × 10²¹ V/m² that passed our other checks, our DFT code's and VASP's sizes differed by over a quarter at 3 of 36 sites of Pd and 12 of 55 of Pt.", "At Sr, Ti, Pd1, Pd2 and Pd3, a coarser mesh of k-points may change the gradient by up to a quarter, or by 0.04 × 10²¹ V/m² where it is small.", "Where the asymmetry is near 1, Vzz's sign and axis say little."]}, "run_times": {"this_property": ["Our DFT code, r²SCAN single point with electric field gradients, 2 runs (10 atoms, spin-polarised): 71 s (784 k-points) and 2.8 min (1,690 k-points) on 16 vCPUs (AMD EPYC).", "Our DFT code, r²SCAN single point (10 atoms, 512 k-points, spin-polarised): 69 s on 16 vCPUs (AMD EPYC).", "Together these used 82 vCPU-minutes."]}}